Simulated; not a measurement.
{"formula": "Ag2FeGeSe4", "space_group": "Pmn2_1", "property": "refractive index and optical absorption", "method": {"name": "r²SCAN by independent particles, moved to HSE06's gap, without excitons, local fields, phonons or spin–orbit coupling", "program": "dft", "known_error": "We have no test on magnets, and in our tests on 54 other crystals with direct gaps over 1.2 eV, it missed the refractive index measured below the gap by 3% on average."}, "notes": ["HSE06 can open a false gap in a magnetic chalcogenide, pnictide or intermetallic compound of V, Cr, Fe, Co or Ni that is really a metal, or make a real gap far too wide: in one of our tests three times the measured one.", "The onsets share the error of HSE06's gap. In our tests on 44 magnetic insulators of 3d metals, HSE06 missed the measured gap, mostly an edge of absorption, by 0.7 eV on average, and was usually too wide.", "The remaining notes are on the crystal's structure and ground state.", "r²SCAN can choose the wrong magnetic order, or give one to a crystal that really has none."], "caution": "Some of these results are doubtful; see the notes after them.", "values": {"refractive_index_at_long_wavelengths": 2.88, "electronic_permittivity": 8.28, "refractive_index_at_589_nm": 3.24, "refractive_index_at_589_nm_by_polarisation": {"along a": 3.31, "along b": 3.34, "along c": 3.05}, "birefringence_at_long_wavelengths": 0.113, "birefringence_at_589_nm": 0.419, "abbe_number": null, "onset_of_direct_absorption_at_1_per_μm_eV": 1.41, "onset_above_band_gap_eV": 0.1, "onset_of_direct_absorption_at_10_per_μm_eV": 1.67, "direct_absorption_at_589_nm_per_μm": 14, "efficiency_of_an_ideal_solar_cell_0.5_μm_thick_by_direct_absorption_percent": 30.5}, "structure": {"cell": {"a": 7.962, "b": 7.293, "c": 6.824}, "sites": [["Ag", "4b", 0.2431, 0.1775, 0], ["Fe", "2a", 0, 0.3468, 0.4731], ["Ge", "2a", 0, 0.6626, 0.9816], ["Se", "2a", 0, 0.3674, 0.8316], ["Se", "2a", 0, 0.6487, 0.3323], ["Se", "4b", 0.2526, 0.1713, 0.3828]], "relaxed_in": "r²SCAN", "starting_structure": "a calculated one from the Materials Cloud three-dimensional crystals database, as copied in the data set Massive Atomic Diversity"}, "ground_state": {"method": "r²SCAN", "program": "dft", "energy_above_hull_meV_per_atom": 19, "magnetic_order": "antiferromagnetic"}, "notes_on_the_results": {"notes": ["Every transition is moved up by 0.73 eV, which makes the least direct gap 1.31 eV, as in HSE06. That is also its band gap.", "The transition across r²SCAN's least direct gap is weak: its Kane energy 2|p|²/m is 0.02 eV, as a mean over polarisations (0.05 along a, 0.01 along b and 0.00 along c). The first transition at that point whose mean Kane energy is 1 eV or more lies 0.43 eV higher.", "Some polarisation reaches 1 per μm at 1.40 eV, and at 1.49 eV all of them do, a spread of 0.09 eV. By axis, it is first reached at 1.40 eV along a, 1.47 eV along b and 1.40 eV along c.", "Up to 8 eV, the mean ε₂, smoothed, has peaks of 4.6 at 1.8 eV, 5.3 at 2.4 eV and 7.2 at 4.8 eV.", "Light of 589 nm lies above the direct gap, so the index there is the real part of a complex one, which we haven't tested and which can change fast with the wavelength. The mean index doesn't rise from 656 nm to 486, where it is 2.90 and 2.79, so it has no Abbe number.", "Sunlight (AM1.5G) offers 35.6 mA/cm² above the band gap of 1.31 eV, of which a film 500 nm thick on a mirror, with no reflection at its front, absorbs 32.7. With only the radiative loss of a perfect absorber with that gap, a film's efficiency would be 30.5%. That is as uncertain as the absorption near the edge.", "The shift exceeds the gap that it corrects, so the strength of the absorption near the edge is uncertain. Where that absorption is strong, the index is uncertain too, even at long wavelengths. In a magnet one shift for all transitions is crude, and those within an ion's own shell, which colour many such crystals, are missing.", "The order of its spins splits polarisations that the given structure makes alike, so the spread of the onsets is unsure, and the birefringence may owe something to that order.", "The remaining notes are on the crystal's structure and ground state.", "Without a U, the gap in r²SCAN of a compound with moments on an open d shell can be several times too narrow."]}, "run_times": {"this_property": ["HSE06 single point with band energies (32 atoms, 8 k-points, bands at 2 k-points, spin-polarised): 3.3 min on 32 vCPUs (AMD EPYC).", "r²SCAN single point with independent-particle optics, 2 runs (32 atoms, 64 k-points, spin-polarised): 3.7 min (1 k-point for the optics, 67 empty bands) and 1.9 h (164 empty bands) on 16 vCPUs (AMD EPYC).", "Together these used 34 vCPU-hours."]}}